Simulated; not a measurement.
{"formula": "Ba5HfN4F2", "space_group": "Amm2", "property": "second-order optical susceptibility", "method": {"name": "r²SCAN perturbation theory to third order, for the electrons at low frequency with the ions held", "program": "The DFT code, with our own scripts for the figures over directions", "known_error": "In our tests on CdTe, ZnGeP₂, GaAs and ZnO, whose gaps in r²SCAN are under 1.5 eV, the largest entries were 1.2, 1.2, 1.35 and 3.2 times those measured with infrared light (ZnO's by Zu et al., arXiv:2304.14532), and a smaller entry was far rougher."}, "notes": ["The response has local fields but no excitons, and keeps r²SCAN's own gap, which is about 1.2 eV on its k-mesh, though a mesh can miss the band edges.", "d is half of χ⁽²⁾, in Voigt's notation with x, y and z along a, b and c. Symmetry, and Kleinman's at low frequency, gives the entries that aren't listed, and all change sign in the inverted crystal.", "A powder's d is Kurtz and Perry's root mean square over orientations, which ignores phase matching. The largest d is a size, without its sign.", "The values leave out spin–orbit coupling.", "The remaining notes are on the crystal's structure and ground state.", "The gap in r²SCAN is typically 20 to 30% too narrow, by our tests."], "structure": {"cell": {"a": 7.793, "b": 10.548, "c": 6.421}, "sites": [["Ba", "2a", 0, 0, 0], ["Ba", "8f", 0.2791, 0.1803, 0.4905], ["Hf", "2b", 0.5, 0, 0.0134], ["N", "4c", 0.2825, 0, 0.2024], ["N", "4e", 0.5, 0.1596, 0.8236], ["F", "4d", 0, 0.2124, 0.7636]], "relaxed_in": "r²SCAN", "starting_structure": "a calculated one from the Alexandria database"}, "values": {"powder_d_pm_per_V": 31.3, "largest_d_with_pump_and_harmonic_polarised_alike_pm_per_V": 52.8, "light_polarised_for_that_d": "at θ = 55° from z and φ = 90° from x", "d_pm_per_V": {"d32": -46.1, "d31": 23.2, "d33": 1.93}, "refractive_indices_for_light_polarised": {"along a": 2.309, "along b": 2.378, "along c": 2.281}, "miller_ratio_pm_per_V": 0.368}, "ground_state": {"method": "r²SCAN", "program": "dft", "energy_above_hull_meV_per_atom": 36, "magnetic_order": "none"}, "notes_on_the_results": {"notes": ["Miller's ratio is the powder's d over the cube of the mean linear susceptibility. The run bounds its own numerical error at 0.07 pm/V in an entry of d."]}, "run_times": {"this_property": ["r²SCAN DFPT Raman tensors and χ⁽²⁾ with their ground state (12 atoms, 48 k-points, 180-point k-mesh for the density and further k-points of its own for the field's response): 3.9 min on 16 vCPUs (Intel Xeon)."]}}